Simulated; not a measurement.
{"formula": "CoMnCr2O6", "space_group": "R3", "property": "surface energy and band edges", "of": {"face": "(0 1 -1 2)", "terminations": ["O, with O at 0.17 Å and 2 Cr at 0.48 Å beneath it as cut", "2 O, with Co at 0.31 Å beneath it as cut"]}, "method": {"name": "r²SCAN+U (U = 2.3 eV on Co, 1.7 eV on Mn and 1 eV on Cr) on a slab, with HSE06 for the band edges that are marked so", "program": "dft"}, "notes": ["The cut breaks 7.5 Cr–O (1.96 to 1.97 Å), 3.7 Co–O (1.99 Å) and 3.7 Mn–O (1.91 Å) bonds per nm², for the two new faces together.", "The slab's two sides differ, so its energy and stress are their means, and any pair of numbers is in the order of the terminations.", "In the slab's middle, the orbitals that have a U started from the crystal's own filling. Near its faces they went on from a thinner slab's, which had started from that too. The free atoms were slightly shaken. The outer ions' other fillings weren't searched, and one may lie lower.", "The slab is bare and stoichiometric. A learned potential (PET-OMat) chose its cut and starting positions, from which r²SCAN+U relaxed it, with its middle held.", "The remaining notes are on the crystal's structure and ground state.", "In our tests on oxides, the gap in r²SCAN with a U missed measured ones by 0.5 eV on average, and was about as often too wide as too narrow.", "r²SCAN+U can choose the wrong magnetic order, or give one to a crystal that really has none."], "caution": "Some of these results are doubtful; see the notes after them.", "values": {"mean_surface_energy_J_per_m2": null, "ionisation_energy_eV": null, "electron_affinity_eV": null}, "structure": {"cell": {"a": 4.991, "c": 13.526}, "sites": [["Co", "3a", 0, 0, 0], ["Mn", "3a", 0, 0, 0.486], ["Cr", "3a", 0, 0, 0.2886], ["Cr", "3a", 0, 0, 0.7948], ["O", "9b", 0.0157, 0.3003, 0.3919], ["O", "9b", 0.021, 0.6742, 0.5528]], "relaxed_in": "r²SCAN+U (U = 2.3 eV on Co, 1.7 eV on Mn and 1 eV on Cr)", "starting_structure": "a calculated one from the Alexandria database", "slab": {"atoms": 50, "thickness_A": 18.2, "surface_cell": {"a": 4.99, "b": 5.35, "gamma": 90.0}}}, "ground_state": {"method": "r²SCAN+U", "program": "dft", "energy_above_hull_meV_per_atom": 27, "magnetic_order": "ferrimagnetic"}, "notes_on_the_results": {"notes": ["The slab, or the cell that it's set against, may not have kept the crystal's state of spins and orbitals, since the slab has under a quarter of that cell's gap. So its figures are unreliable, and none is given as a value."], "on_the_method": {"known_error": "None applies, since it gives no value."}}, "run_times": {"this_property": ["The learned potential PET-OMat, first guess at the structure, which DFT may not use (10 atoms): 9 s on 4 vCPUs (AMD EPYC).", "The learned potential PET-OMat, screening and relaxations of candidate slabs, 3 runs (at most 96 atoms): from 99 s (1 face) to 4.0 min (14 faces) on 16 vCPUs (AMD EPYC), summing to 7.7 min.", "r²SCAN+U single point, with its SCF unconverged (50 atoms, 25 k-points, spin-polarised, cell with vacuum): 47 min on 16 vCPUs (Intel Xeon).", "r²SCAN+U single point, unfinished (50 atoms, 25 k-points, spin-polarised, cell with vacuum): 5.0 h on 32 vCPUs (Intel Xeon).", "r²SCAN+U single point, 15 runs (spin-polarised): from 20 s (20 atoms, 90 k-points) to 27 min (60 atoms, 88 k-points, cell with vacuum) on 16 vCPUs, summing to 75 min.", "r²SCAN+U single point, 4 runs (10 atoms, spin-polarised): from 45 s (150 k-points) to 1.9 min (312 k-points) on 4 vCPUs (Intel Xeon), summing to 5.6 min.", "r²SCAN+U single point (120 atoms, 48 k-points, spin-polarised, cell with vacuum): 37 min on 32 vCPUs (Intel Xeon).", "r²SCAN+U relaxation in a fixed cell, 9 runs (spin-polarised): from 10 s (10 atoms, 150 k-points, 5 steps) to 9.6 min (50 atoms, 56 k-points, cell with vacuum, 5 steps) on 16 vCPUs, summing to 25 min.", "r²SCAN+U single point with band energies, 2 runs (spin-polarised, cell with vacuum): 4.9 min (60 atoms, 24 k-points, bands at 29 k-points) and 13 min (50 atoms, 121 k-points, bands at 38 k-points) on 16 vCPUs (Intel Xeon).", "r²SCAN+U single point with band energies (10 atoms, 81 k-points, bands at 1 k-point, spin-polarised): 15 s on 4 vCPUs (Intel Xeon).", "HSE06 single point with band energies (10 atoms, 81 k-points, bands at 3 k-points, spin-polarised): 18 s on 16 vCPUs (AMD EPYC).", "HSE06 single point, with its SCF unconverged (30 atoms, 20 k-points, spin-polarised, cell with vacuum): 10 min on 16 vCPUs (Intel Xeon).", "HSE06 single point, 2 runs (spin-polarised, cell with vacuum): 70 min (30 atoms, 20 k-points) and 72 min (40 atoms, 12 k-points) on 16 vCPUs (Intel Xeon).", "Together these used 267 vCPU-hours.", "These runs were for 4 cuts of its faces together."]}}